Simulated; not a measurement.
{"formula": "Mg3Ga8", "space_group": "Immm", "property": "relaxed structure and formation energy", "method": {"name": "r²SCAN", "program": "dft", "known_error": "On alloys and other crystals with few anions or none in our tests, it missed measured formation enthalpies by 0.05 eV per atom and volumes by 1.5% on average. Its competing phases and elements may have used any of our builds. Put on one zero, their energies agreed within 0.13 meV per atom in nine of ten, but about one magnetic run in fifty ended in another state."}, "notes": ["A learned potential took the relaxation's first steps, and DFT finished it. No distortion of lower symmetry was looked for, except any that an order of spins or orbitals brings, so the crystal may be unstable against one.", "The hull is built from a list of measured and predicted phases of these elements, in the same method. Most of those were relaxed by a learned potential and then loosely by DFT, which in a few left the potential's cell as it was.", "The states at the Fermi level are averaged over about 0.1 eV.", "A label such as Mg1 counts that element's sites, in the structure's order.", "The formation energy is relative to hcp Mg and α-Ga."], "values": {"formation_energy_eV_per_atom": -0.037, "energy_above_hull_meV_per_atom": 94, "cohesive_energy_eV_per_atom": 2.57, "band_gap_eV": 0.0, "states_at_fermi_level_per_eV_per_atom": 0.3, "unenhanced_sommerfeld_coefficient_mJ_per_K2_per_mol_of_atoms": 0.72, "density_g_per_cm3": 4.9, "volume_Å3_per_atom": 19.42, "magnetic_order": "none", "dimensions_of_bonding": 3, "is_polar": false, "nearest_neighbours_Å": {"Ga–Ga": 2.39, "Mg–Ga": 2.98}, "neighbours": {"Mg1": "12 Ga (8 at 3.11 and 4 at 3.16 Å)", "Mg2": "10 Ga (2 at 2.98, 4 at 3.03 and 4 at 3.22 Å)", "Ga1": "8 Ga (2 at 2.57, 2 at 2.61 and 4 at 2.88 Å)", "Ga2": "3 Ga (1 at 2.39 and 2 at 2.42 Å) and 6 Mg (2 at 2.98 and 4 at 3.11 Å)", "Ga3": "3 Ga at 2.42 Å and 6 Mg (4 at 3.03 and 2 at 3.16 Å)", "Ga4": "5 Ga (1 at 2.42, 2 at 2.57 and 2 at 2.61 Å) and 4 Mg at 3.22 Å"}, "shortest_distances_of_other_pairs_Å": {"Mg–Mg": 3.99}, "lowest_mixture_of_other_formulas": [{"formula": "Mg2Ga5", "space_group": "I4/mmm", "share_of_atoms": 0.955, "formation_energy_eV_per_atom": -0.137, "structure_is_from": "the Materials Project"}, {"formula": "Ga", "share_of_atoms": 0.045}], "energy_above_that_mixture_meV_per_atom": 94}, "structure": {"cell": {"a": 3.989, "b": 4.136, "c": 25.892}, "sites": [["Mg", "2a", 0, 0, 0], ["Mg", "4j", 0.5, 0, 0.3684], ["Ga", "4i", 0, 0, 0.2528], ["Ga", "4i", 0, 0, 0.4539], ["Ga", "4j", 0.5, 0, 0.0945], ["Ga", "4j", 0.5, 0, 0.188]], "relaxed_in": "r²SCAN", "before_relaxation": {"source": "a guess, made by putting other elements into another crystal's structure, and relaxing or resizing it with learned potentials", "space_group": "Immm", "cell": {"a": 3.862, "b": 4.196, "c": 25.989}, "sites": [["Mg", "2a", 0, 0, 0], ["Mg", "4j", 0.5, 0, 0.3637], ["Ga", "4i", 0, 0, 0.2544], ["Ga", "4i", 0, 0, 0.4534], ["Ga", "4j", 0.5, 0, 0.0937], ["Ga", "4j", 0.5, 0, 0.1876]]}}, "notes_on_the_results": {"notes": ["Another structure of this formula, one from Alexandria in space group C2/m, lies 5 meV per atom above the crystal, which counts as a tie, and its volume is about 7% smaller.", "No moments survive from a start with parallel spins."]}, "run_times": {"relaxation_and_ground_state": ["The learned potential PET-MAD, first guess at the structure, which DFT may not use (11 atoms): 11 s on 4 vCPUs (AMD EPYC).", "r²SCAN single point, 3 runs (11 atoms): from 15 s (144 k-points, light settings) to 28 s (144 k-points, spin-polarised, light settings) on 4 vCPUs (Intel Xeon), summing to 61 s.", "r²SCAN relaxation, 2 runs (11 atoms): 12 s (200 k-points, 8 steps) and 22 s (400 k-points, 6 steps) on 16 vCPUs.", "r²SCAN single point with band energies (11 atoms, 200 k-points, bands at 198 k-points): 22 s on 16 vCPUs (Intel Xeon).", "Together these used 20 vCPU-minutes."]}}